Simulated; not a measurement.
{"formula": "C15H18N2O4", "space_group": "P-1", "property": "effective masses", "method": {"name": "r²SCAN+rVV10 without spin–orbit coupling or phonons, as the bare bands' conductivity masses, averaged over each edge's carriers at 300 K", "program": "The DFT code and BoltzTraP2 26.3.1"}, "notes": ["A carrier's mass is the harmonic mean over directions.", "The distance to the next band is the least at one k-point, among the states within 0.1 eV of the edge.", "A density-of-states mass gives the effective density of states at 300 K, and can lie under the conductivity mass where a band isn't parabolic.", "Coordinates of k are in the reciprocal axes of the conventional cell."], "caution": "The crystal's structure or ground state is in some doubt; see the notes after the results.", "structure": {"cell": {"a": 6.583, "b": 10.736, "c": 10.844, "alpha": 65.45, "beta": 84.1, "gamma": 80.9}, "sites": [["C", "2i", 0.0205, 0.0557, 0.1457], ["C", "2i", 0.025, 0.9113, 0.3722], ["C", "2i", 0.0341, 0.2151, 0.9041], ["C", "2i", 0.0484, 0.1524, 0.4963], ["C", "2i", 0.0603, 0.6791, 0.2088], ["C", "2i", 0.0759, 0.8353, 0.9698], ["C", "2i", 0.1227, 0.7546, 0.5712], ["C", "2i", 0.1334, 0.6588, 0.7166], ["C", "2i", 0.2567, 0.1246, 0.4391], ["C", "2i", 0.2609, 0.6204, 0.1957], ["C", "2i", 0.2708, 0.4701, 0.4308], ["C", "2i", 0.2799, 0.7748, 0.9594], ["C", "2i", 0.3205, 0.3549, 0.0573], ["C", "2i", 0.3491, 0.2071, 0.7763], ["C", "2i", 0.3717, 0.6679, 0.0688], ["H", "2i", 0.0218, 0.3575, 0.6939], ["H", "2i", 0.0166, 0.5885, 0.7452], ["H", "2i", 0.1039, 0.7171, 0.7799], ["H", "2i", 0.1289, 0.4273, 0.4344], ["H", "2i", 0.1758, 0.0109, 0.1287], ["H", "2i", 0.1728, 0.4201, 0.0373], ["H", "2i", 0.24, 0.5546, 0.4642], ["H", "2i", 0.2484, 0.133, 0.3358], ["H", "2i", 0.2841, 0.5974, 0.7384], ["H", "2i", 0.2861, 0.1853, 0.699], ["H", "2i", 0.296, 0.2468, 0.092], ["H", "2i", 0.3612, 0.1958, 0.436], ["H", "2i", 0.3259, 0.0203, 0.5009], ["H", "2i", 0.3603, 0.8157, 0.8615], ["H", "2i", 0.3841, 0.3893, 0.4936], ["H", "2i", 0.3568, 0.3176, 0.7415], ["H", "2i", 0.3978, 0.3687, 0.1346], ["H", "2i", 0.5023, 0.1508, 0.7988], ["O", "2i", 0.2254, 0.8601, 0.361], ["O", "2i", 0.2305, 0.1573, 0.9008], ["O", "2i", 0.3644, 0.5169, 0.2971], ["O", "2i", 0.4352, 0.3987, 0.9317], ["N", "2i", 0.0726, 0.9875, 0.7351], ["N", "2i", 0.2862, 0.7606, 0.4887]], "relaxed_in": "r²SCAN+rVV10", "starting_structure": "a measured one from the Crystallography Open Database"}, "values": {"electron_mass_mₑ": 5.9, "electron_masses_by_direction_mₑ": {"at 8° from the normal to the ab plane": 2.5, "at 7° from b": 11, "at 3° from the normal to the bc plane": 41}, "electron_density_of_states_mass_mₑ": 6.7, "effective_density_of_conduction_states_at_300_K_per_cm3": 4.3e+20, "conduction_bottom_at": "zone-boundary point k = (0.5, 0.5, 0)", "distance_to_the_next_conduction_band_eV": 0.05, "hole_mass_mₑ": 5.3, "hole_masses_by_direction_mₑ": {"at 9° from the normal to the ab plane": 3.4, "at 5° from the normal to the bc plane": 7.0, "at 10° from b": 7.9}, "hole_density_of_states_mass_mₑ": 3.9, "effective_density_of_valence_states_at_300_K_per_cm3": 2e+20, "valence_top_at": "zone-boundary point k = (0, 0.5, 0)", "distance_to_the_next_valence_band_eV": 0.02}, "ground_state": {"method": "r²SCAN+rVV10", "program": "dft", "energy_above_hull_meV_per_atom": 263, "magnetic_order": "none"}, "notes_on_the_results": {"notes": ["The remaining notes are on the crystal's structure and ground state.", "In our tests on crystals of molecules, so narrow a gap in r²SCAN+rVV10 was typically 25 to 40% narrower than HSE06's, which may itself be too narrow."], "on_the_method": {"known_error": "We have no test on crystals of molecules or on bands as narrow as its electrons' and holes', whose masses depend strongly on the functional, and whose real carriers often hop as small polarons."}}, "run_times": {"this_property": ["r²SCAN+rVV10 single point with band energies, 4 runs (78 atoms, 18 k-points): from 39 s (bands at 50 k-points) to 2.0 min (bands at 299 k-points) on 16 vCPUs (Intel Xeon), summing to 6.3 min.", "BoltzTraP2, band interpolation and Boltzmann transport (78 atoms, 4 bands, 313 irreducible k-points): 3 s on 4 vCPUs (AMD EPYC).", "Together these used 1.7 vCPU-hours."]}}